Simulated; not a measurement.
{"step": "CH3N* → CH2N* + H*", "face": "MnP-type RhSi(011)", "about": "Part of a network of reactions for the thermal atomic layer deposition of RhSi on itself. The slab was cut from the crystal at rev-vdW-DF2's lattice (a = 5.570, b = 3.107, c = 6.393 Å), and is 7.0 Å thick, with its lowest 50% of atoms held and Si outermost. In rev-vdW-DF2 it had the lowest surface energy of 38 endings of 9 low-index faces that aren't polar, each in its smallest cell, at chemical potentials midway between those of the film's equilibria with its two neighbouring solids. In rev-vdW-DF2's tests of this slab with Cl, CO and an adatom, a finer k-mesh than the energies' moved an energy of adsorption by up to 0.02 eV (1.2%), and more held layers by 0.05 eV (3.8%), where the percentages are of those energies' mean size. The film is taken to be this form of the crystal, though it may grow in another, or be amorphous.", "method": "Plane-wave PAW DFT in our DFT code. rev-vdW-DF2 made the structures and vibrations, from starts that learned potentials proposed, and r²SCAN+rVV10, optB88-vdW and RPBE are single points on those structures. optB88-vdW is close kin to rev-vdW-DF2, so their agreement shows little, and RPBE has no dispersion, so it binds large fragments too weakly. A star marks what is adsorbed. Each fragment is alone in its cell on a clean face, where a film that grows is crowded and rough. Energies are electronic, with no zero-point energy unless they say so. The slab is Rh48Si48, with its lowest 48 atoms held, in a cell of 1.58 nm² by 22.5 Å, with a dipole correction. Its k-mesh is 2×2 shifted for structures and 2×2 shifted for energies, which are extrapolated from a Gaussian smearing of 0.2 eV. Each energy had a search for lower electronic states. rev-vdW-DF2's also tested for a magnet, and the other methods have spin only where it found one. Wavenumbers are with the slab held still, so by the reduced mass the stretch of a bond to one of its atoms is too low, by up to about half where that atom is much the lighter. Reactants and products are each at their lowest found, and apart, from runs that aren't among those timed here. Atoms count as bonded within 1.22 times the sum of their covalent radii plus 0.1 Å, and hollows of different stacking aren't told apart.", "search": "The learned potential PET-MAD began 18 scans and 40 guesses with the bonds half made, and refined the lowest, which it also tried at 24 other places. Another learned potential climbed from 32 copies of the lowest tops. DFT tried 3 of the lowest paths, and a lower one may exist. Moves between sites and conformers are taken to be faster than the step. One calculator jumped between all these structures, which is the likely cause of any warning on its trajectory's energy.", "known_errors": ["Against 15 barriers of small molecules on Ru, Rh, Ir and NiAl, derived from measurements (three are those of functionals that match molecular beams, one of them RPBE), the mean absolute error was 0.41 eV (46% of the mean size) in rev-vdW-DF2, 0.50 (55%) in r²SCAN+rVV10, 0.35 (39%) in optB88-vdW and 0.16 (18%) in RPBE. On average rev-vdW-DF2 put the 7 from the gas 0.56 eV (77%) too low, the 5 splittings on the surface 0.29 eV (31%) too low and the 3 recombinations 0.28 eV (22%) too high. In rev-vdW-DF2, 29 differences between them of over 0.2 eV (0.87 on average) were 58% off, and 86% had the right sign. So rev-vdW-DF2 missed our pass mark (0.2 eV and 25%, with differences under 50% off and 85% right in sign). RPBE met it. Trends between faces are barely tested. No measured case had a halogen, a precursor or a large ligand, or was on Mo or a silicide.", "A random 162 steps were searched again on PET-MAD alone, about three times as hard and from another seed. In rev-vdW-DF2 its top was over 0.1 eV lower (about 14% of a typical barrier) in 24, and that much higher in 11. Only 10 of the lower ones were converged saddles that lead to the products, and those were at most 0.5 eV lower.", "As a test of the program alone, VASP made r²SCAN+rVV10 single points on the same structures for 1099 steps of smaller fragments without spin. Its barriers differed from our DFT code's by a mean 0.004 eV (0.6% of their mean size), and by at most 0.03."], "outcome": "The top is a saddle that was converged on DFT's forces, with a negative curvature along its mode. DFT relaxations from its two sides gave the structures before and after it. Those could stop at 0.05 eV/Å, so either may be a shelf and no true minimum.", "top_above_the_reactants_eV": {"rev-vdW-DF2": 0.41, "r²SCAN+rVV10": 0.39, "optB88-vdW": 0.43, "RPBE": 0.47, "range": "0.08 eV, 19% of their mean size (0.04 eV without RPBE)"}, "reaction_energy_eV": {"rev-vdW-DF2": -0.09, "r²SCAN+rVV10": -0.16, "optB88-vdW": -0.18, "RPBE": -0.26, "range": "0.17 eV, 99% of their mean size (0.09 eV without RPBE)", "signs": "agree"}, "rates": {"about": "By transition-state theory, at kT/h over the highest in free energy of the top and the two sides, with no tunnelling, diffusion or count of equivalent paths. Where two fragments meet, a constant is per site, and is to be multiplied by both coverages. The adsorbate's atoms vibrate harmonically on a rigid slab, with imaginary modes and those under 50 cm⁻¹ raised to that, which understates the entropy of what is loosely bound.", "°C": [200, 300, 400], "forward": {"rev-vdW-DF2_zero_point_change_to_the_top_eV": -0.13, "rev-vdW-DF2_prefactor_over_the_top_at_300_°C_per_s": "2.1e+12", "log10_rate_constant_per_s": {"rev-vdW-DF2": [9.4, 9.9, 10.3], "r²SCAN+rVV10": [9.5, 10.0, 10.4], "optB88-vdW": [9.0, 9.6, 10.1], "RPBE": [8.7, 9.3, 9.8], "range": [0.8, 0.7, 0.6], "range_without_RPBE": [0.5, 0.4, 0.3]}}, "backward": {"rev-vdW-DF2_zero_point_change_to_the_top_eV": -0.01, "rev-vdW-DF2_prefactor_over_the_top_at_300_°C_per_s": "4.2e+11", "log10_rate_constant_per_s": {"rev-vdW-DF2": [6.5, 7.3, 8.0], "r²SCAN+rVV10": [5.8, 6.8, 7.5], "optB88-vdW": [5.2, 6.3, 7.1], "RPBE": [4.0, 5.3, 6.2], "range": [2.5, 2.0, 1.8], "range_without_RPBE": [1.3, 1.0, 0.9]}}}, "in_rev-vdW-DF2": {"apart": {"CH3N*": "N to 1 Rh and 1 Si", "CH2N*": "N to 1 Si", "H*": "H to 1 Si"}, "along_the_path": {"before": {"eV_against_the_top_on_the_structures_mesh": -0.4, "parting_C1–H3_Å": 1.12, "bonded": "N to 1 Rh and 1 Si"}, "top": {"eV_against_the_top_on_the_structures_mesh": 0.0, "parting_C1–H3_Å": 1.54, "bonded": "H to 1 Si; N to 1 Rh and 1 Si"}, "after": {"eV_against_the_top_on_the_structures_mesh": -0.47, "parting_C1–H3_Å": 3.12, "bonded": "H to 1 Si; N to 1 Rh and 1 Si"}}, "at_the_top": {"bonds_to_the_slab_Å": {"H3–Si(s)": [1.67], "N5–Si(s)": [1.75], "N5–Rh(s)": [2.15]}, "own_bonds_Å": {"C1–H2": 1.1, "C1–H4": 1.1, "C1–N5": 1.33}, "bader_charge_e": -1.18, "bader_charges_e": {"C1": 0.54, "H2": 0.06, "H3": -0.36, "H4": 0.05, "N5": -1.47}, "work_function_eV": {"clean": 4.84, "with_it": 4.6}, "d_band_centre_of_the_bonded_atoms_when_clean_eV": -2.07, "largest_move_of_a_slab_atom_Å": 0.2, "wavenumbers_cm-1": "852i 148 234 341 436 502 578 972 1082 1125 1312 1410 1483 2944 3032", "structure_Å": "C1 0.00 0.00 2.26; H2 -1.04 -0.29 2.47; H3 0.35 -1.42 1.75; H4 0.67 0.06 3.13; N5 0.21 0.82 1.23; Si(s) 0.24 -1.99 0.18; Rh(s) -0.58 0.17 -0.66; Si(s) 1.51 1.30 0.17"}}, "run_times": ["a search for a fragment's poses with the learned potential PET-MAD (101 atoms): 281 s on 16 vCPUs (Intel Xeon).", "a search for a step's saddles with the learned potential PET-MAD (101 atoms): 1,759 s on 16 vCPUs (Intel Xeon).", "rev-vdW-DF2 search for a saddle and its ends in our DFT code, with the learned potential PET-MAD choosing the steps (101 atoms): 793 s on 16 vCPUs (AMD EPYC).", "rev-vdW-DF2 relaxation of a slab in our DFT code (96 atoms): 34 s on 16 vCPUs (AMD EPYC).", "rev-vdW-DF2 single point on a slab in our DFT code, with a search for lower electronic states, 3 runs (96 to 101 atoms): 20 to 422 s each on 16 vCPUs (AMD EPYC).", "r²SCAN+rVV10 single point on a slab in our DFT code, with a search for lower electronic states, 2 runs (96 to 101 atoms): 98 to 147 s each on 16 vCPUs (AMD EPYC).", "optB88-vdW single point on a slab in our DFT code, with a search for lower electronic states, 2 runs (96 to 101 atoms): 34 to 53 s each on 16 vCPUs (AMD EPYC).", "RPBE single point on a slab in our DFT code, with a search for lower electronic states, 2 runs (96 to 101 atoms): 19 to 26 s each on 16 vCPUs (AMD EPYC).", "searches for saddles and their ends with a learned potential, and not DFT (101 atoms): 6 s on one shared H100.", "rev-vdW-DF2 force constants of an adsorbate by finite differences in our DFT code (101 atoms): 533 s on 16 vCPUs (AMD EPYC)."]}